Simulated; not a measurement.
{"material": "amorphous Zn₅₈Sn₄₂ oxide", "family": "amorphous oxide semiconductors", "design": {"base": "Zn", "second": "Sn", "second_percent": 42, "third": null, "third_percent": 0, "fourth": null, "fourth_percent": 0}, "nominal_atomic_percent": {"O": 58.68, "Sn": 17.36, "Zn": 23.97}, "method": "One cell of this glass, which learned potentials quenched from the melt and DFT then relaxed. One cell's values scatter about the glass's. Springs kept the hot anions from pairing. So fast a quench leaves more disorder than a real glass has, and the composition may really crystallise or unmix. VASP then calculated the cells in r²SCAN+rVV10 at one k-point, without spin. A cell counts as relaxed if no force is over 0.15 eV/Å. A learned potential proposes how the ions follow a strain or a field, and directions in which it slides are pinned. That can leave one cell's modulus a fifth too high. The moduli are Voigt's averages, an upper bound. Neighbours are counted within 1.32 times the cation's usual distance to its three nearest anions, and their means are over the cations. The mean bond length averages each kind of bond's median. The formation energy is from the elements' crystals and molecules, whose runs had their own cutoff and k-meshes, with no correction. The electrons' responses are plain r²SCAN's. ε∞ is from our DFT code, by perturbation theory on a 3×3×3 mesh, with the cells as VASP had relaxed them. The ions' part of κ is VASP's, with Born charges from a finite field at one k-point. The spectrum is VASP's, of independent electrons on a 3×3×3 mesh, with the empty bands raised by HSE06's shift. Tauc's line is fitted where α is 30,000 to 200,000 per cm, and no gap is given where it ends well below the cells' lowest transitions. The index is at 633 nm, from our DFT code's ε∞, with that spectrum's dispersion.", "check_against_measurements": {"summary": "Against measurements on dense films and bulk glasses of oxides and oxynitrides, this method's mean error, and its root-mean-square error in a change, were: density 1% low and 5% (45 cases); Young's modulus 18% low and 21% (29 cases); index 1% high and 3% (34 cases); dielectric constant κ 3% low and 37% (76 cases); Tauc gap 13% low and 23% (31 cases, and 1 with no value). Over amorphous materials of all sorts, they were 1% high and 2% for 50 bond lengths, and 1% high and 13% for 53 coordination numbers. No formation energy or thermal conductivity was compared. Those cases had ε∞ from VASP's finite field at one k-point, so the index and κ with our DFT code's ε∞ haven't been compared with measurements.", "properties": {"density": {"bar": "met", "least_change_taken_as_resolved": "12%"}, "Young's modulus": {"bar": "missed, with an error in a change of 21% (23% among films), against a bar of 11% and 64% for predicting no change", "least_change_taken_as_resolved": "26%"}, "refractive index": {"bar": "missed, with an error in a change of 4.1% among films, against a bar of 3.5% and 19% for predicting no change", "least_change_taken_as_resolved": "7%"}, "dielectric constant κ": {"bar": "missed, with an error in a change of 37% (45% among films), against a bar of 15% and 90% for predicting no change", "least_change_taken_as_resolved": "57%"}, "mean bond length": {"bar": "missed, with an error in a change of 2.7% among films, against a bar of 2% and 22% for predicting no change", "least_change_taken_as_resolved": "4%"}, "mean coordination number": {"bar": "missed, with an error in a change of 13% (15% among films), against a bar of 10% and 69% for predicting no change", "least_change_taken_as_resolved": "17%"}}}, "atoms_in_the_cell": {"O": 60, "Sn": 18, "Zn": 24}, "density_g_per_cm3": 6.296, "youngs_modulus_gpa": 113.392, "mean_coordination": 5.024, "mean_bond_length_angstrom": 2.032, "formation_energy_ev_per_atom": -1.695, "static_dielectric_constant": 15.9, "refractive_index": 2.149, "bulk_modulus_gpa": 124.163, "shear_modulus_gpa": 42.066, "electronic_dielectric_constant": 4.363, "hse06_gap_between_levels_at_gamma_ev": 2.338, "failures": [], "structure_from_the_learned_potential": {"cubic_cell_side_angstrom": 10.74, "positions_angstrom": {"O": [[9.413, 2.46, 1.575], [9.673, 5.9, 5.181], [5.776, 9.391, 3.604], [6.992, 7.548, 5.581], [5.141, 2.166, 5.755], [8.323, 7.67, 0.204], [1.25, 7.386, 4.016], [2.041, 5.476, 5.88], [1.091, 4.618, 0.117], [10.039, 0.704, 4.212], [6.666, 4.159, 1.593], [5.46, 1.534, 8.63], [1.312, 2.275, 2.061], [5.047, 9.322, 9.368], [8.228, 5.441, 7.598], [9.288, 8.378, 3.365], [10.045, 8.615, 6.221], [4.031, 4.239, 3.692], [2.971, 0.4, 7.298], [0.24, 6.347, 8.019], [3.302, 6.179, 1.99], [9.513, 5.466, 2.136], [4.56, 7.288, 7.118], [3.508, 3.931, 7.87], [4.969, 10.029, 6.155], [10.305, 3.232, 6.236], [5.626, 6.495, 0.858], [4.44, 0.655, 0.841], [10.636, 0.486, 7.393], [2.978, 6.428, 9.479], [8.793, 5.259, 10.264], [2.057, 9.598, 9.714], [5.731, 4.924, 6.407], [8.047, 10.359, 9.376], [3.699, 8.888, 1.796], [4.01, 1.196, 3.379], [1.331, 10.349, 1.792], [7.058, 6.917, 2.83], [7.569, 3.975, 4.277], [9.367, 10.34, 1.244], [3.996, 3.748, 0.327], [6.428, 9.329, 1.152], [8.753, 2.475, 9.351], [6.853, 1.504, 0.75], [1.153, 2.737, 8.302], [1.203, 4.52, 3.299], [6.255, 6.749, 9.192], [2.092, 2.184, 5.264], [0.042, 0.629, 10.123], [10.364, 8.643, 9.196], [2.654, 9.846, 4.739], [7.04, 1.225, 3.518], [2.019, 8.02, 6.847], [0.681, 7.659, 0.948], [2.832, 1.633, 10.008], [5.926, 3.981, 9.334], [4.119, 7.224, 4.265], [8.009, 8.099, 8.151], [8.041, 10.489, 6.133], [7.51, 2.829, 6.852]], "Sn": [[9.347, 6.784, 9.093], [0.322, 9.505, 0.231], [2.633, 5.811, 3.86], [6.495, 6.639, 7.223], [9.207, 9.765, 7.714], [8.663, 4.278, 5.913], [1.582, 0.756, 8.704], [0.114, 3.948, 1.682], [5.194, 2.252, 10.475], [0.466, 6.954, 6.038], [6.825, 8.672, 9.92], [5.178, 7.735, 2.458], [8.735, 1.086, 10.713], [3.666, 8.473, 5.805], [5.65, 0.287, 2.415], [7.675, 5.846, 1.184], [3.622, 0.823, 5.343], [5.42, 3.217, 7.478]], "Zn": [[7.816, 4.081, 9.105], [6.661, 9.403, 5.325], [3.773, 9.547, 0.021], [1.721, 7.832, 8.767], [10.617, 0.896, 2.449], [4.723, 10.613, 8.049], [2.567, 2.865, 3.437], [8.164, 8.918, 1.931], [10.572, 7.067, 2.619], [2.18, 9.094, 3.012], [9.57, 9.724, 4.707], [2.063, 6.288, 0.49], [2.343, 3.58, 9.734], [4.746, 4.719, 1.826], [8.281, 6.938, 4.315], [4.787, 5.711, 9.966], [7.695, 2.827, 2.566], [10.006, 2.447, 8.005], [7.216, 1.471, 5.457], [5.668, 4.014, 4.635], [1.822, 3.614, 6.657], [0.274, 1.472, 5.57], [3.316, 5.852, 7.534], [2.518, 1.11, 1.128]]}}, "structure_relaxed_by_dft": {"cubic_cell_side_angstrom": 10.716, "positions_angstrom": {"O": [[9.382, 2.457, 1.569], [9.667, 5.888, 5.18], [5.75, 9.381, 3.593], [6.984, 7.525, 5.564], [5.142, 2.17, 5.739], [8.316, 7.65, 0.206], [1.248, 7.377, 4.007], [2.043, 5.471, 5.869], [1.073, 4.62, 0.104], [9.999, 0.725, 4.198], [6.65, 4.143, 1.601], [5.459, 1.521, 8.606], [1.309, 2.272, 2.037], [5.04, 9.299, 9.345], [8.221, 5.427, 7.596], [9.283, 8.36, 3.363], [10.036, 8.603, 6.21], [4.023, 4.236, 3.697], [2.96, 0.399, 7.275], [0.252, 6.331, 8.004], [3.288, 6.167, 1.986], [9.483, 5.442, 2.147], [4.559, 7.291, 7.108], [3.5, 3.92, 7.849], [4.968, 10.022, 6.13], [10.293, 3.227, 6.206], [5.61, 6.481, 0.856], [4.414, 0.632, 0.84], [10.606, 0.486, 7.374], [2.975, 6.405, 9.451], [8.788, 5.235, 10.259], [2.047, 9.578, 9.691], [5.727, 4.915, 6.401], [8.026, 10.334, 9.359], [3.676, 8.858, 1.789], [4.015, 1.218, 3.37], [1.318, 10.317, 1.789], [7.051, 6.918, 2.819], [7.565, 4.001, 4.269], [9.334, 10.313, 1.244], [3.971, 3.731, 0.352], [6.409, 9.3, 1.149], [8.732, 2.469, 9.336], [6.815, 1.489, 0.745], [1.134, 2.737, 8.286], [1.192, 4.515, 3.289], [6.247, 6.724, 9.182], [2.095, 2.188, 5.246], [0.038, 0.632, 10.1], [10.339, 8.626, 9.172], [2.651, 9.838, 4.717], [7.023, 1.232, 3.52], [2.019, 8.021, 6.829], [0.655, 7.628, 0.929], [2.844, 1.638, 9.969], [5.895, 3.97, 9.325], [4.115, 7.209, 4.255], [7.991, 8.077, 8.129], [8.027, 10.463, 6.127], [7.508, 2.823, 6.843]], "Sn": [[9.333, 6.76, 9.081], [0.306, 9.481, 0.229], [2.628, 5.795, 3.854], [6.485, 6.631, 7.212], [9.184, 9.74, 7.699], [8.651, 4.278, 5.913], [1.574, 0.762, 8.68], [0.109, 3.939, 1.671], [5.146, 2.23, 10.448], [0.472, 6.945, 6.027], [6.812, 8.647, 9.902], [5.165, 7.721, 2.452], [8.702, 1.086, 10.698], [3.666, 8.468, 5.786], [5.645, 0.295, 2.399], [7.656, 5.83, 1.183], [3.619, 0.83, 5.329], [5.412, 3.207, 7.465]], "Zn": [[7.786, 4.071, 9.105], [6.663, 9.378, 5.297], [3.75, 9.508, 0.011], [1.72, 7.814, 8.743], [10.586, 0.897, 2.438], [4.713, 10.582, 8.023], [2.576, 2.849, 3.407], [8.144, 8.886, 1.939], [10.55, 7.037, 2.618], [2.158, 9.056, 3.006], [9.575, 9.709, 4.693], [2.059, 6.282, 0.484], [2.328, 3.594, 9.704], [4.737, 4.708, 1.835], [8.273, 6.906, 4.304], [4.769, 5.678, 9.951], [7.692, 2.833, 2.589], [9.96, 2.428, 7.968], [7.218, 1.451, 5.457], [5.662, 3.99, 4.628], [1.797, 3.612, 6.642], [0.291, 1.464, 5.553], [3.321, 5.84, 7.502], [2.497, 1.087, 1.108]]}}, "run_times": ["r²SCAN response to a field in our DFT code, 4 runs (99 to 102 atoms): 29 to 34 s each on one H100."]}